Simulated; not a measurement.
{"formula": "Np2PuO6", "space_group": "Immm", "property": "magnetic ground state among collinear orders", "method": {"name": "r²SCAN+U (U = 1 eV on Np and 1 eV on Pu)", "program": "dft", "known_error": "Our tests don't give its error for the magnetic order of a compound of Np or Pu, and it can choose the wrong order, or give one to a crystal that really has none."}, "notes": ["The moments are spins alone, and a site's is that within a sphere whose radius is about 0.4 of its atom's shortest bond.", "The values with spin–orbit coupling rest on a further run, with no atom moved and the spins started along c. All the others leave it out. A small change in an actinide's spin doesn't show that the coupling matters little.", "The moments on neptunium and plutonium are the spins alone, without the orbital moment, which opposes the spin and is usually as large or larger. The real moments on neptunium and plutonium, and their order, may be quite different, or they may vanish."], "caution": "Some of these results are doubtful; see the notes after them.", "structure": {"cell": {"a": 3.831, "b": 5.433, "c": 11.536}, "sites": [["Np", "4i", 0, 0, 0.3334], ["Pu", "2a", 0, 0, 0], ["O", "4h", 0, 0.2519, 0.5], ["O", "8l", 0, 0.2507, 0.1665]], "relaxed_in": "r²SCAN+U (U = 1 eV on Np and 1 eV on Pu)", "starting_structure": "a calculated one from the Alexandria database"}, "values": {"magnetic_order": "antiferromagnetic", "kind_of_order_is_decided_in_this_method": true, "net_moment_μB_per_formula_unit": 0.0, "site_moments_μB": {"Np": [2.66, -2.66], "Pu": [3.66, -3.66]}, "with_spin_orbit": {"sizes_of_spin_moments_μB": {"Np": 2.54, "Pu": 3.5}}, "without_it_on_the_same_k_points": {"sizes_of_spin_moments_μB": {"Np": 2.66, "Pu": 3.66}}, "list_of_orders": [{"order": "parallel spins", "energy_meV_per_magnetic_atom": 0}, {"order": "spins opposed in none of the Np–Np pairs at 3.83 Å, 2/5 of the Np–Pu pairs at 3.84 Å and half of the Np–Np pairs at 3.85 Å", "energy_meV_per_magnetic_atom": 2.6}, {"order": "the ground state's order (spins opposed in 1/3 of the Np–Np pairs at 3.83 Å, 2/5 of the Np–Pu pairs at 3.84 Å and half of the Np–Np pairs at 3.85 Å)", "energy_meV_per_magnetic_atom": 2.8}, {"order": "Np opposed to Pu (spins opposed in none of the Np–Np pairs at 3.83 Å, all of the Np–Pu pairs at 3.84 Å and none of the Np–Np pairs at 3.85 Å)", "energy_meV_per_magnetic_atom": 5.1}, {"order": "spins opposed in all of the Np–Np pairs at 3.83 Å, 2/5 of the Np–Pu pairs at 3.84 Å and half of the Np–Np pairs at 3.85 Å", "energy_meV_per_magnetic_atom": 6.6}]}, "ground_state": {"method": "r²SCAN+U", "program": "dft", "energy_above_hull_meV_per_atom": 2}, "notes_on_the_results": {"notes": ["By their coarse meshes of k-points, the list's energies can be several meV off.", "Spins are opposed in 3/7 of the Np–Np pairs at 3.84 Å and in 2/5 of the Np–Pu pairs at 3.84 Å. The spins form (011) layers 1.6 Å apart, three up and three down.", "This is the lowest state found from 12 collinear starts. The list's distances and energies, per Np or Pu atom, are from rougher runs with fewer k-points, on the structure relaxed from parallel spins. With the two compared states relaxed and with the full k-points, this state lies 2.0 meV per Np or Pu atom below parallel spins. The list leaves out further states, from +4.6 up.", "An order of the f orbitals strains the crystal by up to 0.3% and shifts atoms by up to 0.02 Å, which is averaged out in the structure that is given. Before that averaging, Pu has 8 O (2 at 2.33, 4 at 2.34 and 2 at 2.38 Å).", "The electrons with a U may settle in several states, and this is the lowest that a search found in this cell. The orbitals with a U have less symmetry than the starting structure, and the atoms were free to follow."]}}